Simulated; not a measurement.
{"formula": "Ba2CeS4", "space_group": "Pbam", "property": "Bader charges", "method": {"name": "r²SCAN+rVV10, with Bader's analysis of the density", "program": "our DFT code", "known_error": "In our tests on over 100 crystals, our DFT code's and VASP's mean charges of an element differed by 0.01 e in the median, and by about 0.3 e at most, in perchlorates, where our DFT code's match a calculation with all the electrons."}, "notes": ["A Bader charge is not an oxidation state: in a salt it's usually smaller, and in an alloy it also counts how the atoms share the space.", "Our own script averages the atoms' charges, and gives any maximum of the density on a bond between two like atoms of a non-metal or metalloid to those atoms.", "The remaining notes are on the crystal's structure and ground state.", "r²SCAN leaves the 4f electron of trivalent Ce at the Fermi level, which can make an insulator a metal. A partly filled 4f shell has several states in r²SCAN, and a calculation can end in one that is up to 0.1 eV per atom above the lowest.", "The gap in r²SCAN+rVV10 is typically 20 to 30% too narrow, by our tests."], "caution": "The crystal's structure or ground state is in some doubt; see the notes after the results.", "structure": {"cell": {"a": 7.717, "b": 12.336, "c": 4.35}, "sites": [["Ba", "4g", 0.08, 0.3193, 0], ["Ce", "2b", 0, 0, 0.5], ["S", "4g", 0.2164, 0.0509, 0], ["S", "4h", 0.1343, 0.8016, 0.5]], "relaxed_in": "r²SCAN+rVV10", "starting_structure": "a calculated one from the Alexandria database"}, "values": {"mean_charges_e": {"Ba": 1.47, "Ce": 1.99, "S": -1.23}, "mean_basin_volumes_Å3": {"Ba": 27.2, "Ce": 19.0, "S": 33.0}}, "ground_state": {"method": "r²SCAN+rVV10", "program": "our DFT code", "energy_above_hull_meV_per_atom": 6, "magnetic_order": "none"}, "notes_on_the_results": {"notes": ["The remaining notes are on the crystal's structure and ground state.", "Its Ce comes out tetravalent, with no moment, which is doubtful in a compound without N, O, F or Cl: in our tests Ce was trivalent in all 30 such compounds that had a gap and a measured structure, though most of their formulas ask for that. So the real crystal, if it exists, may have moments on Ce, and then a narrower gap or none, whatever the method's usual error."]}, "run_times": {"this_property": ["Our DFT code, r²SCAN+rVV10 single point with Bader charges (14 atoms, 135 k-points): 33 s on 16 vCPUs (Intel Xeon)."]}}